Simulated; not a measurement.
{"formula": "Cu5Sn4", "space_group": "P2_1/c", "property": "orbital make-up of the electronic states", "method": {"name": "r²SCAN, with Löwdin's projections of the states", "program": "our DFT code", "known_error": "In our tests on 61 crystals, our DFT code and VASP agreed within 0.05 eV on a centre and 1 point on a share nine times in ten, but another choice of orbitals often changes a share by 10 to 60% of itself, and typically moves a centre by 0.1 eV, or by 0.3 for an early metal's d and 0.7 for a metal's p."}, "notes": ["Our DFT code projects the states on free atoms' orbitals, made orthogonal by Löwdin's method, and our own script averages over energy, so counts and shares are approximate.", "A shell's centre is the mean energy of the middle 80% of its filled states, over all its element's atoms, and its marks are the means around their 10% and 90% points. Its count includes its share of the bonds, so a formally empty shell has one too.", "Energies are from the Fermi level, and states are counted down to −12 eV, or −17 for Sn 5s and Sn 5p. A shell may have gaps between its marks, so its centre is a mean and needn't be a level. Weight in a distant band can pull a mark far out, and the centre too.", "Densities of states are of both spins, and are converged to about 5%, except beside narrow peaks and in dips. Those at the Fermi level are averaged over about 0.1 eV, so beside a steep edge they take in its tail.", "The rest of the states lies in shells that aren't named, such as most elements' outer s, or in no orbital, as between the atoms. Most metals' empty p shells aren't projected on, so their neighbours' counts and shares take in part of that weight.", "These states are calculated without spin–orbit coupling, which would split Sn 5p.", "The remaining notes are on the crystal's structure and ground state.", "r²SCAN puts grey tin, the reference for Sn, about 0.1 eV per atom too far below white tin, the metal (against the real difference in Mehl et al., arXiv:2010.07168). So a metal's formation energy can be about 0.1 eV too high for each Sn atom, as our fit to measured intermetallics also finds, with a wide scatter. That changes its energy above the hull only where elemental Sn is a competing phase."], "structure": {"cell": {"a": 9.912, "b": 7.306, "c": 9.831, "beta": 118.03}, "sites": [["Cu", "4e", 0.0561, 0.2259, 0.4424], ["Cu", "4e", 0.1895, 0.7454, 0.3129], ["Cu", "4e", 0.192, 0.5889, 0.0625], ["Cu", "4e", 0.315, 0.2261, 0.6838], ["Cu", "4e", 0.4305, 0.7439, 0.5675], ["Sn", "4e", 0.071, 0.0967, 0.7143], ["Sn", "4e", 0.1843, 0.5533, 0.5636], ["Sn", "4e", 0.3239, 0.0859, 0.4235], ["Sn", "4e", 0.4571, 0.5936, 0.3311]], "relaxed_in": "r²SCAN", "starting_structure": "a calculated one from the Materials Project"}, "values": {"filled_shells": {"Cu 3d": {"electrons_per_atom": 9.7, "centre_eV": -3.62, "lower_mark_eV": -4.7, "upper_mark_eV": -2.6}, "Sn 5s": {"electrons_per_atom": 1.6, "centre_eV": -7.43, "lower_mark_eV": -10.3, "upper_mark_eV": -1.9}, "Sn 5p": {"electrons_per_atom": 2.9, "centre_eV": -3.6, "lower_mark_eV": -7.6, "upper_mark_eV": -0.8}}, "states_at_the_fermi_level_per_eV_per_atom": 0.32, "mean_states_per_eV_per_atom_in_ranges_from_the_fermi_level": {"−1.5 to 0 eV": 0.34, "−0.3 to 0 eV": 0.32, "0 to 0.3 eV": 0.3, "0 to 1.5 eV": 0.31}, "shares_at_the_fermi_level_percent": {"Sn 5p": 55, "Cu 3d": 17, "Sn 5s": 15, "the rest": 13}, "states_at_the_fermi_level_per_eV_per_atom_of_its_element": {"Cu 3d": 0.098, "Sn 5s": 0.11, "Sn 5p": 0.39}}, "ground_state": {"method": "r²SCAN", "program": "our DFT code", "energy_above_hull_meV_per_atom": 23, "magnetic_order": "none"}, "notes_on_the_results": {"notes": ["Within 1.5 eV of the Fermi level the density of states, per eV and atom and averaged over about 0.1 eV, is highest (0.53) at the lower end of that range. Within 1.5 eV of the Fermi level it is lowest (0.27) at +0.75 eV."]}, "run_times": {"this_property": ["Our DFT code, r²SCAN single point with density of states (36 atoms, 80 k-points, 576-point k-mesh for the density of states): 19 min on 16 vCPUs (AMD EPYC)."]}}